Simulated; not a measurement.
{"formula": "Zr5Ni4Al", "space_group": "P4/m", "property": "shifts of the vibrations at Γ with pressure", "method": {"name": "harmonic modes at Γ, from force constants by perturbation theory in r²SCAN, in cells with 2% less and more volume, with the shape and atoms relaxed", "program": "The DFT code, with our own scripts for the modes and their slopes", "known_error": "In our only test on a metal, Sb, the slope was nearly twice the measured one, while in 14 insulators without moments, half of 62 measured slopes, all under 10 cm⁻¹ per GPa, were met within 0.4."}, "notes": ["A Grüneisen parameter is −d ln ν/d ln V, and a slope is that times the frequency over the bulk modulus, both at zero pressure and 0 K.", "In our tests, two codes' Grüneisen parameters differed by up to 0.15 for lines above 170 cm⁻¹, and mostly by up to 0.4 for those from 90 to 150, and none under 90 was compared. For a line near 90 cm⁻¹ that pressure softens fast, they were −5.9 and −4.4.", "In our tests on 20 non-magnetic metals in r²SCAN, 1.5 times the k-points along each axis changed the highest line's Grüneisen parameter by 3% or less in 18, and by 10 and 14% in the other two.", "The k-points can move a metal's low modes far: in our tests a denser mesh raised one by half in one metal, and made a large imaginary one real in another."], "caution": "Some of these results are doubtful; see the notes after them.", "values": {"highest_mode_slope_cm-1_per_GPa": 3.2, "highest_mode_gruneisen_parameter": 1.54, "least_gruneisen_parameter_of_modes_from_50_cm-1": -0.3, "modes": [{"frequency_cm-1": 88, "symmetry": "Au", "allowed_in": "infrared", "gruneisen_parameter": -0.3, "slope_cm-1_per_GPa": -0.2, "kinetic_energy_and_motion": "Zr 93%"}, {"frequency_cm-1": 102, "symmetry": "Eu", "allowed_in": "infrared", "gruneisen_parameter": 1.3, "slope_cm-1_per_GPa": 1.0, "kinetic_energy_and_motion": "Zr 83%"}, {"frequency_cm-1": 114, "symmetry": "Bg", "allowed_in": "Raman", "gruneisen_parameter": 1.1, "slope_cm-1_per_GPa": 0.9, "kinetic_energy_and_motion": "Ni 56%, Zr 44%"}, {"frequency_cm-1": 118, "symmetry": "Ag", "allowed_in": "Raman", "gruneisen_parameter": 1.2, "slope_cm-1_per_GPa": 1.0, "kinetic_energy_and_motion": "Zr 82%, Ni 18%"}, {"frequency_cm-1": 123, "symmetry": "Eg", "allowed_in": "Raman", "gruneisen_parameter": 1.6, "slope_cm-1_per_GPa": 1.4, "kinetic_energy_and_motion": "Zr 72%, Ni 28%"}, {"frequency_cm-1": 133, "symmetry": "Bu", "allowed_in": "neither Raman nor infrared", "gruneisen_parameter": 1.8, "slope_cm-1_per_GPa": 1.7, "kinetic_energy_and_motion": "Zr 61%, Ni 39%"}, {"frequency_cm-1": 155, "symmetry": "Eu", "allowed_in": "infrared", "gruneisen_parameter": 1.5, "slope_cm-1_per_GPa": 1.7, "kinetic_energy_and_motion": "Zr 50%, Ni 47%"}, {"frequency_cm-1": 159, "symmetry": "Ag", "allowed_in": "Raman", "gruneisen_parameter": 0.8, "slope_cm-1_per_GPa": 0.9, "kinetic_energy_and_motion": "Zr 81%, Ni 19%"}, {"frequency_cm-1": 161, "symmetry": "Bg", "allowed_in": "Raman", "gruneisen_parameter": 1.8, "slope_cm-1_per_GPa": 2.0, "kinetic_energy_and_motion": "Zr 58%, Ni 42%"}, {"frequency_cm-1": 168, "symmetry": "Bu", "allowed_in": "neither Raman nor infrared", "gruneisen_parameter": 1.6, "slope_cm-1_per_GPa": 1.9, "kinetic_energy_and_motion": "Ni 61%, Zr 39%"}, {"frequency_cm-1": 172, "symmetry": "Eu", "allowed_in": "infrared", "gruneisen_parameter": 2.21, "slope_cm-1_per_GPa": 2.7, "kinetic_energy_and_motion": "Ni 69%, Zr 30%"}, {"frequency_cm-1": 172, "symmetry": "Ag", "allowed_in": "Raman", "gruneisen_parameter": 2.04, "slope_cm-1_per_GPa": 2.5, "kinetic_energy_and_motion": "Ni 84%, Zr 16%"}, {"frequency_cm-1": 178, "symmetry": "Eg", "allowed_in": "Raman", "gruneisen_parameter": 1.72, "slope_cm-1_per_GPa": 2.2, "kinetic_energy_and_motion": "Ni 72%, Zr 28%"}, {"frequency_cm-1": 182, "symmetry": "Au", "allowed_in": "infrared", "gruneisen_parameter": 2.21, "slope_cm-1_per_GPa": 2.9, "kinetic_energy_and_motion": "Ni 61%, Zr 37%"}, {"frequency_cm-1": 186, "symmetry": "Eu", "allowed_in": "infrared", "gruneisen_parameter": 2.07, "slope_cm-1_per_GPa": 2.8, "kinetic_energy_and_motion": "Zr 56%, Ni 41%"}, {"frequency_cm-1": 207, "symmetry": "Bg", "allowed_in": "Raman", "gruneisen_parameter": 1.49, "slope_cm-1_per_GPa": 2.2, "kinetic_energy_and_motion": "Zr 87%"}, {"frequency_cm-1": 218, "symmetry": "Ag", "allowed_in": "Raman", "gruneisen_parameter": 2.34, "slope_cm-1_per_GPa": 3.6, "kinetic_energy_and_motion": "Ni 80%, Zr 20%"}, {"frequency_cm-1": 231, "symmetry": "Bg", "allowed_in": "Raman", "gruneisen_parameter": 1.8, "slope_cm-1_per_GPa": 3.0, "kinetic_energy_and_motion": "Ni 89%"}, {"frequency_cm-1": 263, "symmetry": "Au", "allowed_in": "infrared", "gruneisen_parameter": 1.2, "slope_cm-1_per_GPa": 2.3, "kinetic_energy_and_motion": "Al 93%"}, {"frequency_cm-1": 288, "symmetry": "Eu", "allowed_in": "infrared", "gruneisen_parameter": 1.54, "slope_cm-1_per_GPa": 3.2, "kinetic_energy_and_motion": "Al 83%, Zr 17%"}], "bulk_modulus_GPa": 140, "percent_change_of_axes_for_1_percent_of_volume": {"a": 0.31, "c": 0.38}}, "structure": {"cell": {"a": 7.166, "c": 3.311}, "sites": [["Zr", "1a", 0, 0, 0], ["Zr", "4k", 0.1878, 0.3525, 0.5], ["Ni", "4j", 0.1224, 0.632, 0], ["Al", "1c", 0.5, 0.5, 0]], "relaxed_in": "r²SCAN", "starting_structure": "a calculated one from the Materials Project"}, "ground_state": {"method": "r²SCAN", "program": "dft", "energy_above_hull_meV_per_atom": 15, "magnetic_order": "none"}, "notes_on_the_results": {"notes": ["If it's really a metal, free electrons largely hide the infrared lines.", "A separate calculation of its harmonic spectrum, by frozen waves, found no imaginary mode at its own wavevectors.", "The remaining notes are on the crystal's structure and ground state.", "Learned potentials relaxed some other structures of this formula and put them higher, and DFT didn't calculate them, so one may still be lower."]}, "run_times": {"this_property": ["r²SCAN relaxation in a fixed cell, 5 runs (10 atoms, 500 k-points): from 11 s (1 step) to 22 s (3 steps) on 16 vCPUs, summing to 78 s.", "r²SCAN DFPT Γ-point phonons with their ground state, 3 runs (10 atoms, 500 k-points): 12 to 24 min each on 16 vCPUs, summing to 54 min.", "Together these used 15 vCPU-hours."]}}